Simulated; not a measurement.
{"step": "CH3CH2CH2CH3* → CH3CH2CH2CH2* + H*", "face": "NiSi(111)", "about": "Part of a network of reactions for the thermal atomic layer deposition of NiSi on itself. The slab was cut from the crystal at rev-vdW-DF2's lattice (a = 5.156, b = 3.364, c = 5.600 Å), and is 8.2 Å thick, with its lowest 57% of atoms held and Ni and Si outermost. In rev-vdW-DF2 it had the lowest surface energy, by only 1 to 3%, of 39 endings of 9 low-index faces that aren't polar, each in its smallest cell, at chemical potentials midway between those of the film's equilibria with its two neighbouring solids. In rev-vdW-DF2's tests of this slab with Cl, CO and an adatom, a finer k-mesh than the energies' moved an energy of adsorption by up to 0.01 eV (0.8%), a wider cell (where the site was the same) by 0.009 eV (0.7%), and more held layers by 0.03 eV (2.3%), where the percentages are of those energies' mean size.", "method": "Plane-wave PAW DFT in our DFT code. rev-vdW-DF2 made the structures and vibrations, from starts that learned potentials proposed, and r²SCAN+rVV10, optB88-vdW and RPBE are single points on those structures. optB88-vdW is close kin to rev-vdW-DF2, so their agreement shows little, and RPBE has no dispersion, so it binds large fragments too weakly. A star marks what is adsorbed. Each fragment is alone in its cell on a clean face, where a film that grows is crowded and rough. Energies are electronic, with no zero-point energy unless they say so. The slab is Ni42Si48, with its lowest 51 atoms held, in a cell of 1.16 nm² by 25 Å, with a dipole correction. Its k-mesh is 2×2 shifted for structures and 3×3 shifted for energies, which are extrapolated from a Gaussian smearing of 0.2 eV. Each energy had a search for lower electronic states. rev-vdW-DF2's also tested for a magnet, and the other methods have spin only where it found one. Wavenumbers are with the slab held still, so by the reduced mass the stretch of a bond to one of its atoms is too low, by up to about half where that atom is much the lighter. Reactants and products are each at their lowest found, and apart, from runs that aren't among those timed here. Free molecules and solids were relaxed in rev-vdW-DF2 too, in cells and meshes of their own, and each method has one cutoff for them and the slab. Atoms count as bonded within 1.22 times the sum of their covalent radii plus 0.1 Å, and hollows of different stacking aren't told apart.", "search": "The learned potential PET-MAD began 18 scans and 40 guesses with the bonds half made, and refined the lowest, which it also tried at 24 other places. Another learned potential climbed from 32 copies of the lowest tops. DFT tried 3 of the lowest paths, and a lower one may exist. Moves between sites and conformers are taken to be faster than the step. One calculator jumped between all these structures, which is the likely cause of any warning on its trajectory's energy.", "known_errors": ["Against 15 barriers of small molecules on Ru, Rh, Ir and NiAl, derived from measurements (three are those of functionals that match molecular beams, one of them RPBE), the mean absolute error was 0.41 eV (46% of the mean size) in rev-vdW-DF2, 0.50 (55%) in r²SCAN+rVV10, 0.35 (39%) in optB88-vdW and 0.16 (18%) in RPBE. On average rev-vdW-DF2 put the 7 from the gas 0.56 eV (77%) too low, the 5 splittings on the surface 0.29 eV (31%) too low and the 3 recombinations 0.28 eV (22%) too high. In rev-vdW-DF2, 29 differences between them of over 0.2 eV (0.87 on average) were 58% off, and 86% had the right sign. So rev-vdW-DF2 missed our pass mark (0.2 eV and 25%, with differences under 50% off and 85% right in sign). RPBE met it. Trends between faces are barely tested. No measured case had a halogen, a precursor or a large ligand, or was on Mo or a silicide.", "A random 162 steps were searched again on PET-MAD alone, about three times as hard and from another seed. In rev-vdW-DF2 its top was over 0.1 eV lower (about 14% of a typical barrier) in 24, and that much higher in 11. Only 10 of the lower ones were converged saddles that lead to the products, and those were at most 0.5 eV lower.", "As a test of the program alone, VASP made r²SCAN+rVV10 single points on the same structures for 1099 steps of smaller fragments without spin. Its barriers differed from our DFT code's by a mean 0.004 eV (0.6% of their mean size), and by at most 0.03."], "outcome": "The top is a saddle that was converged on DFT's forces, with a negative curvature along its mode. DFT relaxations from its two sides gave the structures before and after it. Those could stop at 0.05 eV/Å, so either may be a shelf and no true minimum.", "top_above_the_reactants_eV": {"rev-vdW-DF2": 1.25, "r²SCAN+rVV10": 1.21, "optB88-vdW": 1.37, "RPBE": 1.49, "range": "0.28 eV, 21% of their mean size (0.16 eV without RPBE)"}, "top_above_the_free_molecule_eV": {"rev-vdW-DF2": 0.82, "r²SCAN+rVV10": 0.77, "optB88-vdW": 0.85, "RPBE": 1.71, "range": "0.94 eV, 91% of their mean size (0.08 eV without RPBE)", "signs": "agree"}, "reaction_energy_eV": {"rev-vdW-DF2": -0.86, "r²SCAN+rVV10": -1.09, "optB88-vdW": -0.83, "RPBE": -0.66, "range": "0.43 eV, 50% of their mean size (0.26 eV without RPBE)", "signs": "agree"}, "rates": {"about": "By transition-state theory, at kT/h over the highest in free energy of the top and the two sides, with no tunnelling, diffusion or count of equivalent paths. Where two fragments meet, a constant is per site, and is to be multiplied by both coverages. The adsorbate's atoms vibrate harmonically on a rigid slab, with imaginary modes and those under 50 cm⁻¹ raised to that, which understates the entropy of what is loosely bound.", "°C": [200, 300, 400], "forward": {"rev-vdW-DF2_zero_point_change_to_the_top_eV": -0.17, "rev-vdW-DF2_prefactor_over_the_top_at_300_°C_per_s": "3.0e+11", "log10_rate_constant_per_s": {"rev-vdW-DF2": [0.0, 2.0, 3.4], "r²SCAN+rVV10": [0.4, 2.4, 3.7], "optB88-vdW": [-1.3, 0.9, 2.5], "RPBE": [-2.6, -0.1, 1.6], "range": [3.0, 2.5, 2.1], "range_without_RPBE": [1.7, 1.5, 1.2]}}, "backward": {"rev-vdW-DF2_zero_point_change_to_the_top_eV": -0.08, "rev-vdW-DF2_prefactor_over_the_top_at_300_°C_per_s": "9.1e+12", "log10_rate_constant_per_s": {"rev-vdW-DF2": [-8.6, -4.8, -2.1], "r²SCAN+rVV10": [-10.7, -6.5, -3.6], "optB88-vdW": [-9.7, -5.7, -2.9], "RPBE": [-9.0, -5.2, -2.4], "range": [2.1, 1.7, 1.5], "range_without_RPBE": [2.1, 1.7, 1.5]}}, "from_the_gas": {"about": "Of an ideal gas that is trapped at every collision, and then either leaves or takes this step, on 15 sites a nm².", "collisions_per_site_and_s_at_10_Pa": [11000.0, 9600.0, 8900.0], "log10_chance_per_collision": {"rev-vdW-DF2": [-11.4, -10.0, -9.0], "r²SCAN+rVV10": [-10.8, -9.5, -8.6], "optB88-vdW": [-11.6, -10.2, -9.1], "RPBE": [-20.8, -17.7, -15.6], "range": [10.0, 8.2, 7.0], "range_without_RPBE": [0.8, 0.7, 0.5]}}}, "in_rev-vdW-DF2": {"apart": {"CH3CH2CH2CH3*": "no bond to the slab", "CH3CH2CH2CH2*": "C to 1 Si", "H*": "H to 1 Si"}, "along_the_path": {"before": {"eV_against_the_top_on_the_structures_mesh": -1.14, "parting_C11–H13_Å": 1.1, "bonded": "no bond to the slab"}, "top": {"eV_against_the_top_on_the_structures_mesh": 0.0, "parting_C11–H13_Å": 1.43, "bonded": "C to 1 Si; H to 1 Si"}, "after": {"eV_against_the_top_on_the_structures_mesh": -1.38, "parting_C11–H13_Å": 2.74, "bonded": "C to 1 Si; H to 1 Si"}}, "at_the_top": {"bonds_to_the_slab_Å": {"C11–Si(s)": [2.2], "H13–Si(s)": [1.84]}, "own_bonds_Å": {"C1–C5": 1.53, "C5–C8": 1.53, "C8–C11": 1.53}, "bader_charge_e": -0.28, "bader_charges_e": {"C1": 0.02, "C5": 0.05, "C8": 0.06, "C11": -0.42}, "work_function_eV": {"clean": 4.92, "with_it": 4.33}, "largest_move_of_a_slab_atom_Å": 0.16, "wavenumbers_cm-1": "1292i 43 49 76 120 148 205 269 323 337 425 623 729 790 805 861 948 982 1051 1068 1084 1130 1208 1233 1265 1316 1330 1365 1414 1419 1430 1443 1455 2815 2834 2910 2925 2927 2945 2951 2983 3002", "structure_Å": "C1 0.00 0.00 3.40; H2 0.88 -0.65 3.50; H3 0.23 0.73 2.61; H4 -0.11 0.56 4.34; C5 -1.25 -0.82 3.09; H6 -1.38 -1.61 3.86; H7 -1.10 -1.36 2.13; C8 -2.54 -0.01 3.01; H9 -2.72 0.47 4.00; H10 -3.40 -0.69 2.84; C11 -2.56 1.10 1.96; H12 -1.63 1.71 2.04; H13 -3.47 0.61 0.98; H14 -3.35 1.86 2.14; Si(s) -1.67 0.84 -0.03; Si(s) -4.76 0.05 -0.20"}}, "notes": ["In RPBE the reactant lies above the free molecule at this structure, so that method's rates here mean little.", "No barrier was sought between the gas and its adsorbed state."], "run_times": ["a search for a fragment's poses with the learned potential PET-MAD (104 atoms): 538 s on 16 vCPUs (AMD EPYC).", "a search for a step's saddles with the learned potential PET-MAD (104 atoms): 1,322 s on 16 vCPUs (AMD EPYC).", "rev-vdW-DF2 search for a saddle and its ends in our DFT code, with the learned potential PET-MAD choosing the steps (104 atoms): 3,362 s on 16 vCPUs (Intel Xeon).", "rev-vdW-DF2 relaxation of a slab in our DFT code (90 atoms): 40 s on 16 vCPUs (AMD EPYC).", "rev-vdW-DF2 single point on a slab in our DFT code, with a search for lower electronic states, 3 runs (90 to 104 atoms): 27 to 470 s each on 16 vCPUs (AMD EPYC, Intel Xeon).", "r²SCAN+rVV10 single point on a slab in our DFT code, with a search for lower electronic states, 2 runs (90 to 104 atoms): 126 to 221 s each on 16 vCPUs (AMD EPYC, Intel Xeon).", "optB88-vdW single point on a slab in our DFT code, with a search for lower electronic states, 2 runs (90 to 104 atoms): 44 to 80 s each on 16 vCPUs (AMD EPYC).", "RPBE single point on a slab in our DFT code, with a search for lower electronic states, 2 runs (90 to 104 atoms): 29 to 36 s each on 16 vCPUs (AMD EPYC).", "searches for saddles and their ends with a learned potential, and not DFT (104 atoms): 25 s on one shared H100.", "rev-vdW-DF2 force constants of an adsorbate by finite differences in our DFT code, 3 runs (104 atoms): 322 to 1,751 s each on 16 vCPUs (AMD EPYC, Intel Xeon)."]}